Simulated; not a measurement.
{"formula": "SrAl2Si2O8", "space_group": "P-3c1", "property": "Bader charges", "method": {"name": "r²SCAN, with Bader's analysis of the density", "program": "our DFT code", "known_error": "In our tests on over 100 crystals, our DFT code's and VASP's mean charges of an element differed by 0.01 e in the median, and by about 0.3 e at most, in perchlorates, where our DFT code's match a calculation with all the electrons."}, "notes": ["A Bader charge is not an oxidation state: in a salt it's usually smaller, and in an alloy it also counts how the atoms share the space.", "Our own script averages the atoms' charges, and gives any maximum of the density on a bond between two like atoms of a non-metal or metalloid to those atoms.", "The remaining notes are on the crystal's structure and ground state.", "The gap in r²SCAN is typically 20 to 30% too narrow, by our tests."], "values": {"mean_charges_e": {"Sr": 1.72, "Al": 2.58, "Si": 3.33, "O": -1.69}, "mean_basin_volumes_Å3": {"Sr": 17.8, "Al": 3.5, "Si": 2.8, "O": 17.7}}, "structure": {"cell": {"a": 5.195, "c": 15.22}, "sites": [["Sr", "2b", 0, 0, 0], ["Al", "4d", "1/3", "2/3", 0.1446], ["Si", "4d", "1/3", "2/3", 0.3606], ["O", "4d", "1/3", "2/3", 0.2565], ["O", "12g", 0.0124, 0.41, 0.3993]], "relaxed_in": "r²SCAN", "starting_structure": "a calculated one from the Materials Project"}, "ground_state": {"method": "r²SCAN", "program": "our DFT code", "energy_above_hull_meV_per_atom": 8, "magnetic_order": "none"}, "notes_on_the_results": {"notes": ["The basins leave out 3% of the cell, where the density is under 0.001 electrons per bohr³.", "The remaining notes are on the crystal's structure and ground state.", "The crystal lies 8 meV per atom above another structure of this formula, one from OQMD in space group P2_1/c."]}, "run_times": {"this_property": ["Our DFT code, r²SCAN single point with Bader charges (26 atoms, 144 k-points): 10 s on 16 vCPUs (AMD EPYC)."]}}